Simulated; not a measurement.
{"formula": "C22H34O4", "space_group": "P-1", "property": "refractive index and optical absorption", "method": {"name": "r²SCAN+rVV10 by independent particles, moved to HSE06's gap, without excitons, local fields, phonons or spin–orbit coupling", "program": "dft", "known_error": "In our tests on three crystals of molecules or rare-gas atoms the refractive index was 6 to 9% too high, partly because their relaxed cells are denser than the measured ones."}, "notes": ["Local fields, which are strong in a molecule or a molecular ion, would lower the index most along its bonds, and can halve the birefringence, though they hardly changed a carbonate's.", "The onsets rest on HSE06's gap, which is too narrow in such crystals, and leave out excitons, which lower a real edge and so take back much of that error, or reverse it. In our two tests, that gap lay 0.3 and 0.4 eV above the measured edge of absorption.", "Coordinates of k are in the reciprocal axes of the conventional cell.", "The remaining notes are on the crystal's structure and ground state.", "In a crystal of molecules, the gap in r²SCAN+rVV10 was typically 35 to 45% narrower than by G₀W₀ in our tests."], "structure": {"cell": {"a": 6.697, "b": 8.183, "c": 9.054, "alpha": 70.45, "beta": 80.52, "gamma": 78.24}, "sites": [["C", "2i", 0.0123, 0.0129, 0.2324], ["C", "2i", 0.0383, 0.1711, 0.6908], ["C", "2i", 0.1009, 0.664, 0.8732], ["C", "2i", 0.1708, 0.8373, 0.7755], ["C", "2i", 0.2266, 0.3199, 0.457], ["C", "2i", 0.2337, 0.2057, 0.7329], ["C", "2i", 0.2744, 0.3697, 0.5943], ["C", "2i", 0.3452, 0.878, 0.838], ["C", "2i", 0.4106, 0.0508, 0.7434], ["C", "2i", 0.4346, 0.7712, 0.9645], ["C", "2i", 0.4839, 0.4233, 0.5746], ["H", "2i", 0.0285, 0.353, 0.1766], ["H", "2i", 0.0506, 0.6599, 0.9952], ["H", "2i", 0.0926, 0.736, 0.2784], ["H", "2i", 0.0829, 0.0218, 0.1123], ["H", "2i", 0.1282, 0.0327, 0.2946], ["H", "2i", 0.1343, 0.819, 0.572], ["H", "2i", 0.1714, 0.4342, 0.3603], ["H", "2i", 0.158, 0.4804, 0.6088], ["H", "2i", 0.2247, 0.5543, 0.8725], ["H", "2i", 0.2025, 0.2344, 0.845], ["H", "2i", 0.3603, 0.2431, 0.4102], ["H", "2i", 0.3895, 0.6453, 0.0328], ["H", "2i", 0.3955, 0.6879, 0.4291], ["H", "2i", 0.4693, 0.0467, 0.6241], ["H", "2i", 0.4405, 0.192, -0.0025], ["H", "2i", 0.4636, 0.9283, 0.2057], ["H", "2i", 0.5023, 0.5392, 0.3225], ["O", "2i", 0.0659, 0.2145, 0.5208], ["O", "2i", 0.2487, 0.8308, 0.6202]], "relaxed_in": "r²SCAN+rVV10", "starting_structure": "a measured one from the Crystallography Open Database"}, "values": {"refractive_index_at_long_wavelengths": 1.63, "electronic_permittivity": 2.67, "refractive_index_at_589_nm": 1.65, "refractive_index_at_589_nm_by_polarisation": {"at 45° from b": 1.61, "at 32° from a": 1.63, "at 40° from c": 1.71}, "birefringence_at_long_wavelengths": 0.093, "birefringence_at_589_nm": 0.102, "abbe_number": 58, "onset_of_direct_absorption_at_1_per_μm_eV": 6.04, "onset_above_band_gap_eV": 0.09, "onset_of_direct_absorption_at_10_per_μm_eV": 6.58, "direct_absorption_at_589_nm_per_μm": 0, "efficiency_of_an_ideal_solar_cell_0.5_μm_thick_by_direct_absorption_percent": 0.0}, "ground_state": {"method": "r²SCAN+rVV10", "program": "dft", "energy_above_hull_meV_per_atom": 139, "magnetic_order": "none"}, "notes_on_the_results": {"notes": ["Every transition is moved up by 1.26 eV, which makes the least direct gap 6.02 eV, as in HSE06. The band gap in HSE06 is 5.94 eV, and without phonons nothing is absorbed between the two.", "The transition across r²SCAN+rVV10's least direct gap, at a point near k = (0.04, −0.24, 0.35), is weak: its Kane energy 2|p|²/m is 0.07 eV, as a mean over polarisations. The first transition at that point whose mean Kane energy is 1 eV or more lies 0.71 eV higher.", "Some polarisation reaches 1 per μm at 6.02 eV, and at 6.86 eV all of them do, a spread of 0.84 eV. The first polarisation lies at 42° from a and the last at 26° from a, 65° apart.", "Up to 13 eV, the mean ε₂, smoothed by 0.1 eV, has a peak of 3.2 at 6.8 eV.", "The remaining notes are on the crystal's structure and ground state.", "Its volume ends 6% smaller than in the measured structure from which it began. The calculation leaves out thermal and zero-point expansion."]}, "run_times": {"this_property": ["HSE06 single point with band energies (60 atoms, 12 k-points, bands at 7 k-points): 26 s on 16 vCPUs (AMD EPYC).", "r²SCAN+rVV10 single point with independent-particle optics (60 atoms, 45 k-points, 198 bands, k·p interpolation between the k-points): 37 s on 16 vCPUs (AMD EPYC).", "r²SCAN+rVV10 single point with independent-particle optics (60 atoms, 45 k-points, 1 k-point for the optics, 89 empty bands): 30 s on 16 vCPUs (AMD EPYC).", "Together these used 25 vCPU-minutes."]}}